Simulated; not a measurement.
{"formula": "CaFeSiO5", "space_group": "C2/c", "property": "relaxed structure and formation energy", "method": {"name": "r²SCAN+U (U = 2.5 eV on Fe)", "program": "dft", "known_error": "On oxides and halides with a U in our tests, it missed measured formation enthalpies by 0.03 eV per atom and volumes by 1% on average. Its competing phases and elements may have used one too. Put on one zero, their energies agreed within 0.13 meV per atom in nine of ten, but about one magnetic run in fifty ended in another state."}, "notes": ["A learned potential took the relaxation's first steps, and DFT finished it. No distortion of lower symmetry was looked for, except any that an order of spins or orbitals brings, so the crystal may be unstable against one.", "The hull is built from a list of measured and predicted phases of these elements, in the same method. Most of those were relaxed by a learned potential and then loosely by DFT, which in a few left the potential's cell as it was.", "The energies of the metals with a U, and of O₂, F₂ and Cl₂, each have a shift that is fitted to measured formation enthalpies.", "A label such as O1 counts that element's sites, in the structure's order.", "The formation energy is relative to fcc Ca, Fe's fitted energy, diamond Si and O₂'s fitted energy.", "Its gap is called direct or indirect in the zone of the magnetic cell, which is twice as large as the crystal's primitive cell and folds its bands.", "In our tests on oxides, the gap in r²SCAN with a U missed measured ones by 0.5 eV on average, and was about as often too wide as too narrow.", "r²SCAN+U can choose the wrong magnetic order, or give one to a crystal that really has none."], "caution": "Some of these results are doubtful; see the notes after them.", "values": {"formation_energy_eV_per_atom": -2.57, "energy_above_hull_meV_per_atom": 82, "band_gap_eV": 0.11, "gap_is_direct": false, "least_direct_gap_eV": 0.15, "density_g_per_cm3": 3.81, "volume_Å3_per_atom": 11.1, "magnetic_order": "antiferromagnetic", "kind_of_order_is_decided_in_this_method": true, "net_moment_μB_per_formula_unit": 0.0, "dimensions_of_bonding": 3, "is_polar": false, "nearest_neighbours_Å": {"Si–O": 1.62, "Fe–O": 1.81, "Ca–O": 2.3}, "neighbours": {"Ca": "9 O (7 at 2.30 to 2.49 and 2 at 3.14 Å) and 1 Si at 3.09 Å [2 more O at 3.58 Å]", "Fe": "6 O (2 at 1.81, 2 at 1.94 and 2 at 2.08 Å) [FeO₆ octahedron, uneven bonds, angles 85 to 95°]", "Si": "4 O (2 at 1.62 and 2 at 1.65 Å) [SiO₄ tetrahedron, angles 101 to 113°]", "O1": "2 Fe at 1.81 Å (141° apart) and 1 Ca at 2.30 Å", "O2": "1 Si at 1.62 Å, 1 Fe at 2.08 Å (Si–O–Fe 126°) and 2 Ca at 2.38 and 2.49 Å", "O3": "1 Si at 1.65 Å, 1 Fe at 1.94 Å (Si–O–Fe 140°) and 2 Ca at 2.41 and 3.14 Å"}, "shortest_distances_of_other_pairs_Å": {"Fe–Si": 3.31, "Ca–Fe": 3.34, "Fe–Fe": 3.41, "Si–Si": 3.83, "Ca–Ca": 3.89}, "lowest_mixture_of_other_formulas": [{"formula": "Ca3Fe2Si3O12", "space_group": "Ia-3d", "share_of_atoms": 0.833, "formation_energy_eV_per_atom": -2.969, "structure_is_from": "the Materials Project"}, {"formula": "Fe2O3", "space_group": "R-3c", "share_of_atoms": 0.104, "formation_energy_eV_per_atom": -1.703, "structure_is_from": "the Materials Project"}, {"formula": "O2", "share_of_atoms": 0.062}], "energy_above_that_mixture_meV_per_atom": 82}, "structure": {"cell": {"a": 6.459, "b": 8.826, "c": 6.814, "beta": 113.87}, "sites": [["Ca", "4e", 0, 0.3295, 0.25], ["Fe", "4a", 0, 0, 0], ["Si", "4e", 0, 0.6791, 0.25], ["O", "4e", 0, 0.0684, 0.25], ["O", "8f", 0.1029, 0.2177, 0.6134], ["O", "8f", 0.1872, 0.4392, 0.9142]], "relaxed_in": "r²SCAN+U (U = 2.5 eV on Fe)", "before_relaxation": {"source": "a calculated one from the Alexandria database", "space_group": "C2/c", "cell": {"a": 6.6, "b": 8.852, "c": 6.978, "beta": 113.65}, "sites": [["Ca", "4e", 0, 0.3317, 0.25], ["Fe", "4a", 0, 0, 0], ["Si", "4e", 0, 0.6825, 0.25], ["O", "4e", 0, 0.0709, 0.25], ["O", "8f", 0.1039, 0.2136, 0.6152], ["O", "8f", 0.1835, 0.436, 0.9114]]}}, "notes_on_the_results": {"notes": ["In a separate calculation of its elastic constants at 0 K, a strain lowered the structure's energy, so it came out mechanically unstable. These values are for it undistorted.", "Through its 9 O, Ca shares edges with 4 Ca, 4 Fe and 3 Si, and corners with 2 Fe and 2 Si. Through its 6 O, Fe shares edges with 4 Ca, and corners with 2 Ca, 2 Fe (Fe–O–Fe 141°) and 4 Si. Through its 4 O, Si shares edges with 3 Ca, and corners with 2 Ca and 4 Fe.", "Another structure of this formula, one from the Materials Project in space group P-1, lies 2 meV per atom below the crystal, which counts as a tie, and has nearly the same volume.", "Occupations of the d shells' natural orbitals, out of 1 for each spin, with U = 2.5 eV on Fe: Fe, majority 1.00, 0.99 × 2, 0.98, 0.71 and minority 0.35, 0.28, 0.20, 0.13, 0.11.", "The electrons with a U may settle in several states, and this is the lowest that a search found in this cell."]}, "run_times": {"relaxation_and_ground_state": ["The learned potential PET-OMat, first guess at the structure, which DFT may not use (16 atoms): 8 s on 4 vCPUs (AMD EPYC).", "r²SCAN+U single point, 6 runs: from 14 s to 22 s (both of those: 16 atoms, 48 k-points, spin-polarised) on 4 vCPUs (AMD EPYC), summing to 1.8 min.", "r²SCAN+U single point, 16 runs (spin-polarised): from 9 s (16 atoms, 160 k-points, light settings) to 86 s (32 atoms, 288 k-points) on 16 vCPUs (AMD EPYC), summing to 7.7 min.", "r²SCAN+U search for the lowest filling of the orbitals, 2 runs (spin-polarised, light settings): 23 s (32 atoms, 8 k-points) and 32 s (16 atoms, 18 k-points) on 4 vCPUs (AMD EPYC).", "r²SCAN+U relaxation, 3 runs (spin-polarised): from 30 s (16 atoms, 245 k-points, 8 steps) to 71 s (32 atoms, 288 k-points, 6 steps) on 16 vCPUs (AMD EPYC), summing to 2.4 min.", "r²SCAN+U single point with band energies, 3 runs (32 atoms, 288 k-points, spin-polarised): from 46 s (bands at 10 k-points) to 82 s (bands at 145 k-points) on 16 vCPUs (AMD EPYC), summing to 3.1 min.", "Together these used 3.7 vCPU-hours."]}}